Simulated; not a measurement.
{"property": "binding energies and charge levels of a defect pair", "host": "wurtzite AlN", "formula": "AlN", "space_group": "P6_3mc", "defect": "Ca on a site of Al next to Mg on a site of Al", "symbol": "Ca_Al–Mg_Al", "method": "The defects' values and the gaps are calculated by DFT, and not measured. The main ones are the hybrid HSE06's, with PBE0's and r²SCAN's beside them where those were obtained. The program is the DFT code, a plane-wave PAW code, at 420 eV, with one mean-value k-point in each supercell. In every functional the cell is held at r²SCAN's lattice, and the host's sites and the distances between them are r²SCAN's. At each charge r²SCAN relaxed many starts in the small cell (sites, bonds made or broken, spins and random moves), and the best of those in the main cell. HSE06 then relaxed the best few at the charges that might be stable, with further starts where a carrier might settle on one atom. PBE0, whose gap is wider, relaxed HSE06's lowest states again. Charged cells have Kumagai and Oba's correction (Phys. Rev. B 89, 195205), by our own code, with the static permittivity. Band edges are the perfect crystal's in the same functional, a hybrid's from a coarse mesh plus r²SCAN's change to a fine one, and they aren't shifted to the measured gap. As a check of the size, r²SCAN's lowest structures were relaxed again in the large cell. There is no spin–orbit coupling, dispersion term or vibrational energy. Each run's spin is collinear and fixed. Open shells with no net spin were tried only on dangling bonds in a covalent crystal, or where some moments had turned over by themselves. Holes on separate anions were mostly tried only with parallel spins, so their net spin is undecided.", "known_error": "Against 60 measured levels of pairs, most of them in Si and none a deep one in an oxide, this method's HSE06 missed by 0.09 eV on average and by at most 0.42, so close levels or spins may be in the wrong order, and 14 of the 60 came out metastable or at or beyond a band's edge. Against 18 measured binding energies HSE06 missed by 0.21 eV on average and by at most 0.74, nearly always binding too strongly. Other functionals' values weren't checked against measurements. Levels in wide-gap oxides and nitrides are probably less sure, since they move with the share of exact exchange. The large cell moved about 95% of r²SCAN's levels and bindings by 0.09 eV or less, though it tends to move a layered host's further. Searching 61 defects again, with three times the random moves, found a lower state in HSE06 for 5 of them, by 0.2 to 0.5 eV, and at 7 of 183 stable charges.", "definitions": "The two parts are nearest neighbours of their kinds of site, and an interstitial lies beside its partner or on an atom beside it. A binding energy is the separate parts' energy less the pair's, so it's positive where they attract. At a fixed charge the parts share it in the cheapest way that their counted states allow, which may leave a hole (h⁺) or an electron (e⁻) to the crystal. At a given Fermi level each has its own stable charge, and electrons come and go at that level. A neutral defect is the lowest of its neutral state and its charged ones with their carriers given to the crystal, at the band's edge or self-trapped. Each charge has the lowest sites, shape and spin that were found for it, so a level may join states on unlike sites. Levels are thermodynamic. Stable charges, structures and unlabelled values are HSE06's. A level at or just beyond an edge is of a localised state, and may lie inside the real gap, above all where HSE06's is too narrow. Another functional's values are for the same charges, from its own valence band, and may lie outside its own gap. They're left out where no such state was obtained in it, or its lowest isn't counted. A state isn't counted if a carrier has over 30% of its weight spread on the far half of the atoms, so shallow, hydrogen-like levels are missing, and such a donor or acceptor shows as charged across the gap. Nor is one in which the host breaks down at an extreme charge, by joining its anions with more holes than the parts bring or by further atoms leaving their sites, though most that have a milder charge's shape do count, as do most pairs with v_O at +2. Such states weren't searched in full. A state's energy is its cell's less the perfect cell's, with its electrons exchanged at the valence band's top and no reservoir for its atoms. Its nearest atoms are in Å from its middle. An atom's moment is the spin in its share of the cell, which can be a neighbour's dangling bond's. A small v is a vacancy.", "notes_with_values_in_HSE06_unless_they_name_another_method": ["Some of these results are doubtful; see the notes after them."], "band_gap_eV": {"HSE06": 5.6, "PBE0": 6.32, "r2SCAN": 4.88}, "binding_energies": {"at_fixed_charge": [{"reaction": "Ca_Al(+1) + Mg_Al(0) → Ca_Al–Mg_Al(+1)", "binding_eV": {"HSE06": 0.43, "PBE0": 0.44, "r2SCAN": 0.32, "r2SCAN_in_the_large_cell": 0.36}}, {"reaction": "Ca_Al(0) + Mg_Al(0) → Ca_Al–Mg_Al(0)", "binding_eV": {"HSE06": 0.53, "PBE0": 0.54, "r2SCAN": 0.45, "r2SCAN_in_the_large_cell": 0.46}}, {"reaction": "Ca_Al(0) + Mg_Al(-1) → Ca_Al–Mg_Al(-1)", "binding_eV": {"HSE06": 0.29, "PBE0": 0.3, "r2SCAN": 0.26, "r2SCAN_in_the_large_cell": 0.29}}, {"reaction": "Ca_Al(-1) + Mg_Al(-1) → Ca_Al–Mg_Al(-2)", "binding_eV": {"HSE06": -0.6, "PBE0": -0.6, "r2SCAN": -0.6, "r2SCAN_in_the_large_cell": -0.56}}], "by_fermi_level_in_HSE06": [{"fermi_level": "the valence band's top", "reaction": "Ca_Al(+1) + Mg_Al(0) → Ca_Al–Mg_Al(+1)", "binding_eV": {"HSE06": 0.43}}, {"fermi_level": "mid-gap", "reaction": "Ca_Al(-1) + Mg_Al(-1) → Ca_Al–Mg_Al(-2)", "binding_eV": {"HSE06": -0.6}}, {"fermi_level": "the conduction band's bottom", "reaction": "Ca_Al(-1) + Mg_Al(-1) → Ca_Al–Mg_Al(-2)", "binding_eV": {"HSE06": -0.6}}], "between_neutral_defects_in_HSE06": {"binding_eV": {"HSE06": 0.53}, "with_their_carriers_in_the_crystal": []}, "further_apart_in_r2SCAN": {"charge": -2, "about": "Some pairings beyond nearest neighbours, on the nearest pair's kinds of site, each relaxed once at its spin, with no search. A negative energy means that it's bound more strongly.", "pairings": [{"sites_apart_Å": 4.37, "energy_above_the_nearest_pair_eV": {"r2SCAN": -0.27}}, {"sites_apart_Å": 4.37, "energy_above_the_nearest_pair_eV": {"r2SCAN": -0.26}}, {"sites_apart_Å": 4.37, "energy_above_the_nearest_pair_eV": {"r2SCAN": -0.23}}]}}, "stable_charges_in_HSE06": [1, 0, -1, -2], "charge_transition_levels": [{"transition": "(+1/0)", "above_valence_band_eV": {"HSE06": 0.36, "PBE0": 0.73, "r2SCAN": -0.09, "r2SCAN_in_the_large_cell": -0.05}, "below_conduction_band_in_HSE06_eV": 5.24}, {"transition": "(0/-1)", "above_valence_band_eV": {"HSE06": 0.91, "PBE0": 1.28, "r2SCAN": 0.49, "r2SCAN_in_the_large_cell": 0.48}, "below_conduction_band_in_HSE06_eV": 4.68}, {"transition": "(-1/-2)", "above_valence_band_eV": {"HSE06": 1.92, "PBE0": 2.3, "r2SCAN": 1.45, "r2SCAN_in_the_large_cell": 1.42}, "below_conduction_band_in_HSE06_eV": 3.68}], "parts_alone": {"Ca_Al": {"stable_charges_in_HSE06": [1, 0, -1], "charge_transition_levels": [{"transition": "(+1/0)", "above_valence_band_eV": {"HSE06": 0.46, "PBE0": 0.83, "r2SCAN": 0.04, "r2SCAN_in_the_large_cell": 0.06}, "below_conduction_band_in_HSE06_eV": 5.14}, {"transition": "(0/-1)", "above_valence_band_eV": {"HSE06": 1.03, "PBE0": 1.4, "r2SCAN": 0.59, "r2SCAN_in_the_large_cell": 0.57}, "below_conduction_band_in_HSE06_eV": 4.57}]}, "Mg_Al": {"stable_charges_in_HSE06": [0, -1], "charge_transition_levels": [{"transition": "(0/-1)", "above_valence_band_eV": {"HSE06": 0.68, "PBE0": 1.04, "r2SCAN": 0.29, "r2SCAN_in_the_large_cell": 0.3}, "below_conduction_band_in_HSE06_eV": 4.92}]}}, "states": [{"method": "HSE06", "charge": 4, "stable_for_fermi_levels_eV": null, "net_spin_μB": 0, "structure": "One Ca lies on a 4-fold site of Al, with 5 N at 2.21 to 2.74 Å. One Mg lies on a 4-fold site of Al, with 4 N at 2.00 to 2.10 Å. Those two atoms are 3.06 Å apart.", "energy_eV": {"HSE06": -2654.11}, "of_which_Kumagai_Oba_correction_eV": 2.782}, {"method": "HSE06", "charge": 3, "stable_for_fermi_levels_eV": null, "net_spin_μB": 1, "structure": "One Ca lies on a 4-fold site of Al, with 5 N at 2.19 to 2.75 Å. One Mg lies on a 4-fold site of Al, with 4 N at 1.96 to 2.11 Å. Those two atoms are 3.07 Å apart. Its largest moments, in μB, are 0.76 on N, 0.73 on N, -0.72 on N, -0.70 on N and 0.68 on N. With opposed moments it may be a broken-symmetry stand-in, in which case the true spin state and the gaps to other spins may differ.", "energy_eV": {"HSE06": -2657.204}, "of_which_Kumagai_Oba_correction_eV": 1.881}, {"method": "HSE06", "charge": 2, "stable_for_fermi_levels_eV": null, "net_spin_μB": 4, "structure": "One Ca lies on a 4-fold site of Al, with 5 N at 2.15 to 2.92 Å. One Mg lies on a 4-fold site of Al, with 4 N at 1.98 to 2.13 Å. Those two atoms are 3.18 Å apart. Its largest moments, in μB, are 0.75 on N, 0.74 on N, 0.73 on N, 0.66 on N and 0.16 on Ca.", "energy_eV": {"HSE06": -2657.73}, "of_which_Kumagai_Oba_correction_eV": 0.889}, {"method": "HSE06", "charge": 1, "stable_for_fermi_levels_eV": [0.0, 0.36], "net_spin_μB": 1, "structure": "One Mg lies on a 4-fold site of Al, with 4 N at 1.98 to 2.11 Å. One Ca lies on a 4-fold site of Al, with 5 N at 2.19 to 2.75 Å. Those two atoms are 3.05 Å apart. Its largest moments, in μB, are -0.76 on N, 0.75 on N and 0.74 on N. With opposed moments it may be a broken-symmetry stand-in, in which case the true spin state and the gaps to other spins may differ.", "energy_eV": {"HSE06": -2657.978}, "of_which_Kumagai_Oba_correction_eV": 0.275, "nearest_atoms": ["Mg 0.81 0.47 -1.20", "Ca -0.81 -0.47 1.20", "N 2.45 -0.54 -1.66", "N 0.77 2.40 -1.66", "N -0.92 -0.53 -1.54", "N 1.07 0.62 0.88", "N -2.68 0.64 0.74", "N -0.79 -2.65 0.73", "N -0.79 -0.45 3.46"], "next_state_found": {"method": "HSE06", "higher_by_eV": {"HSE06": 0.01}, "net_spin_μB": 3, "structure": "One Mg lies on a 4-fold site of Al, with 4 N at 1.98 to 2.11 Å. One Ca lies on a 4-fold site of Al, with 5 N at 2.20 to 2.75 Å. Those two atoms are 3.05 Å apart. Its largest moments, in μB, are 0.77 on N, 0.75 on N, 0.74 on N and 0.15 on Ca."}}, {"method": "HSE06", "charge": 0, "stable_for_fermi_levels_eV": [0.36, 0.91], "net_spin_μB": 2, "structure": "One Mg lies on a 4-fold site of Al, with 4 N at 2.00 to 2.06 Å. One Ca lies on a 4-fold site of Al, with 4 N at 2.18 to 2.25 Å. Those two atoms are 3.13 Å apart. Its largest moments, in μB, are 0.75 on N, 0.74 on N and 0.10 on Ca.", "energy_eV": {"HSE06": -2657.617}, "of_which_Kumagai_Oba_correction_eV": 0, "nearest_atoms": ["Mg -0.77 -0.45 1.29", "Ca 0.77 0.45 -1.29", "N -2.33 0.58 0.58", "N -0.67 -2.32 0.58", "N -0.67 -0.39 3.29", "N 0.99 0.57 0.95", "N 2.62 -0.51 -1.92", "N 0.88 2.53 -1.92", "N -1.05 -0.61 -1.99"], "next_state_found": {"method": "HSE06", "higher_by_eV": {"HSE06": 0.02}, "net_spin_μB": 0, "structure": "One Mg lies on a 4-fold site of Al, with 4 N at 1.99 to 2.09 Å. One Ca lies on a 4-fold site of Al, with 5 N at 2.16 to 2.83 Å. Those two atoms are 3.06 Å apart. Its largest moments, in μB, are -0.77 on N and 0.75 on N. With opposed moments it may be a broken-symmetry stand-in, in which case the true spin state and the gaps to other spins may differ."}}, {"method": "HSE06", "charge": -1, "stable_for_fermi_levels_eV": [0.91, 1.92], "net_spin_μB": 1, "structure": "One Ca lies on a 4-fold site of Al, with 5 N at 2.18 to 2.89 Å. One Mg lies on a 4-fold site of Al, with 4 N at 1.99 to 2.08 Å. Those two atoms are 3.06 Å apart. Its largest moments, in μB, are 0.77 on N.", "energy_eV": {"HSE06": -2656.702}, "of_which_Kumagai_Oba_correction_eV": 0.111, "nearest_atoms": ["Ca -0.76 -0.44 1.25", "Mg 0.76 0.44 -1.25", "N 2.41 -0.57 -1.73", "N 0.72 2.38 -1.73", "N -0.96 -0.55 -1.63", "N 1.09 0.63 0.79", "N -2.62 0.56 0.73", "N -0.83 -2.56 0.72", "N -0.82 -0.47 3.51"], "next_state_found": {"method": "HSE06", "higher_by_eV": {"HSE06": 0.08}, "net_spin_μB": 1, "structure": "One Ca lies on a 4-fold site of Al, with 4 N at 2.18 to 2.24 Å. One Mg lies on a 4-fold site of Al, with 4 N at 2.00 to 2.05 Å. Those two atoms are 3.12 Å apart. Its largest moments, in μB, are 0.74 on N."}}, {"method": "HSE06", "charge": -2, "stable_for_fermi_levels_eV": [1.92, 5.6], "net_spin_μB": 0, "structure": "One Ca lies on a 4-fold site of Al, with 4 N at 2.20 to 2.21 Å. One Mg lies on a 4-fold site of Al, with 4 N at 1.98 to 2.04 Å. Those two atoms are 3.11 Å apart.", "energy_eV": {"HSE06": -2654.783}, "of_which_Kumagai_Oba_correction_eV": 0.648, "nearest_atoms": ["Ca 0.78 0.46 -1.27", "Mg -0.78 -0.46 1.27", "N 0.91 0.52 0.94", "N -2.42 0.53 0.59", "N -0.76 -2.37 0.59", "N -0.78 -0.45 3.31", "N -1.02 -0.60 -1.94", "N 2.60 -0.59 -1.95", "N 0.80 2.55 -1.95"], "next_state_found": {"method": "HSE06", "higher_by_eV": {"HSE06": 0.04}, "net_spin_μB": 0, "structure": "One Ca lies on a 4-fold site of Al, with 4 N at 2.15 to 2.26 Å. One Mg lies on a 4-fold site of Al, with 4 N at 2.00 to 2.05 Å. Those two atoms are 3.07 Å apart."}}], "search": {"charges_tried": [-4, -3, -2, -1, 0, 1, 2, 3, 4], "r2SCAN_relaxations_in_the_small_cell": 487, "r2SCAN_relaxations_in_the_main_cell": 54, "HSE06_relaxations": 30}, "host_crystal": {"lattice": "relaxed in r²SCAN", "primitive_cell_Å": ["3.1066 0.0000 0.0000", "-1.5533 2.6904 0.0000", "0.0000 0.0000 4.9785"], "atoms_Å": ["Al 0.0000 1.7936 0.0010", "Al 1.5533 0.8968 2.4902", "N 0.0000 1.7936 1.9008", "N 1.5533 0.8968 4.3900"], "static_permittivity_in_r2SCAN_xx_yy_zz": [7.7, 7.7, 9.1], "supercells": {"small": {"atoms": 72, "nearest_image_Å": 9.6}, "main": {"atoms": 160, "nearest_image_Å": 12.4, "matrix": [[-4, 0, 0], [1, -2, 2], [2, 5, 0]], "k_point": [0.188, 0.145, 0.25]}, "large": {"atoms": 320, "nearest_image_Å": 15.9}}}, "notes_on_the_results": {"notes_with_values_in_HSE06_unless_they_name_another_method": ["Ca_Al–Mg_Al(+1) has another spin within 0.1 eV, so its spin is undecided.", "Ca_Al–Mg_Al(0) has another spin within 0.1 eV, so its spin is undecided."]}, "run_times": ["search of many r²SCAN relaxations, four at a time, in the small cell, 13 runs (72 atoms): 297 to 1,138 s each on 16 vCPUs (AMD EPYC).", "r²SCAN relaxation, in the main cell, 58 runs: 26 to 203 s each on 8 vCPUs (AMD EPYC, Intel Xeon).", "HSE06 band edges, in the primitive cell (4 atoms): 8 s on 32 vCPUs (AMD EPYC).", "r²SCAN band edges, in the primitive cell, 2 runs (4 atoms): 6 to 10 s each on 32 vCPUs (AMD EPYC).", "HSE06 relaxation, in the main cell, 31 runs: 5 to 16 s each on one H100.", "r²SCAN relaxation, in the large cell: 29 s on 32 vCPUs (AMD EPYC).", "r²SCAN relaxation, in the large cell, 4 runs: 5 to 7 s each on one H100.", "PBE0 relaxation, in the main cell, 5 runs: 4 to 7 s each on one H100.", "PBE0 band edges, in the primitive cell (4 atoms): 9 s on 32 vCPUs (AMD EPYC)."]}